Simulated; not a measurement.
{"formula": "Mg2SnBi", "space_group": "P1", "property": "Mössbauer parameters", "of": {"nucleus": "119Sn"}, "method": {"name": "r²SCAN+rVV10", "program": "dft", "known_error": "In our tests its isomer shifts missed 27 measured ones by 0.12 mm/s on average, and its splittings were typically a quarter off, and too large for tin(II)."}, "notes": ["The parameters are for atoms at rest. Velocities are for the γ ray of 23.87 keV. The splitting has the sign of eQVzz, for the excited level's tabulated quadrupole moment Q of −132 mb (Stone, IAEA, INDC(NDS)-0833, 2021). A site's number counts its element's sites in the structure's order.", "The isomer shift is against CaSnO₃ or SnO₂, from the density at the nucleus by a straight line that is fitted to the measured shifts of 27 sites. How well it ranks similar crystals hasn't been tested.", "Spin–orbit coupling is left out, which can move the gradients at and beside Sn and Bi. In our tests it moved some heavy elements' by next to nothing, and Bi's in Bi₂Se₃ by over half.", "Where the asymmetry is near 1, the signs and Vzz's axis say little."], "values": {"sites": {"Sn1": {"isomer_shift_mm_per_s": 2.06, "quadrupole_splitting_mm_per_s": 1.49, "Vzz_1e21_V_per_m2": 15.6, "asymmetry": 0.99}, "Sn2": {"isomer_shift_mm_per_s": 2.15, "quadrupole_splitting_mm_per_s": 1.45, "Vzz_1e21_V_per_m2": -16.6, "asymmetry": 0.55, "Vzz_axis": "at 17° to its shortest bond (to Mg)"}}, "mean_isomer_shift_mm_per_s": 2.11}, "structure": {"cell": {"a": 4.613, "b": 5.481, "c": 9.361, "alpha": 83.04, "beta": 77.5, "gamma": 82.68}, "sites": [["Mg", "1a", 0, 0, 0], ["Mg", "1a", 0.1602, 0.4349, 0.1949], ["Mg", "1a", 0.351, 0.4854, 0.7923], ["Mg", "1a", 0.7058, 0.7362, 0.4553], ["Sn", "1a", 0.3484, 0.0064, 0.6932], ["Sn", "1a", 0.8993, 0.2218, 0.5286], ["Bi", "1a", 0.2682, 0.9136, 0.272], ["Bi", "1a", 0.7478, 0.5288, 0.9941]], "relaxed_in": "r²SCAN+rVV10", "starting_structure": "a calculated one from the Alexandria database"}, "ground_state": {"method": "r²SCAN+rVV10", "program": "dft", "energy_above_hull_meV_per_atom": 93, "magnetic_order": "none"}, "notes_on_the_results": {"notes": ["At Sn1 the asymmetry is so near 1 that the quadrupole splitting and Vzz have no sign.", "By Löwdin's projections, Sn1's valence shell holds 1.62 s and 3.49 p electrons, of which the p orbital along the axis of Vzz holds 0.88 electrons, and the two across it 1.30 each on average; Sn2's valence shell holds 1.60 s and 3.10 p electrons, of which the p orbital along the axis of Vzz holds 1.23 electrons, and the two across it 0.94 each on average. These counts move charge from anions to cations, so they compare only between sites with like neighbours, and to about 0.03 electron. In our tests such counts followed large changes of a gradient, but not always those of about 10%. In a few test crystals an s electron was worth about +3.6 mm/s of shift, and a p electron −0.4."]}, "run_times": {"this_property": ["r²SCAN+rVV10 single point with electric field gradients, 2 runs (8 atoms): 38 s (900 k-points) and 87 s (1,890 k-points) on 16 vCPUs (AMD EPYC).", "r²SCAN+rVV10 single point (8 atoms, 432 k-points): 34 s on 16 vCPUs (AMD EPYC).", "Together these used 42 vCPU-minutes."]}}